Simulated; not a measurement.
{"formula": "HgCdS2", "space_group": "P3m1", "property": "Seebeck coefficient against doping and temperature", "of": {"carriers": "electrons"}, "method": {"name": "Boltzmann equation at a constant relaxation time, on HSE06's bands with spin–orbit coupling, as our own script fitted them to its levels and r²SCAN's", "program": "The DFT code and BoltzTraP2 26.3.1", "known_error": "In our tests on 16 doped crystals with gaps under 1 eV in r²SCAN, it missed 66 measured coefficients by 20 μV/K in the median, and nine in ten by under 70."}, "notes": ["BoltzTraP2 interpolated the bands from 96 k-points that symmetry leaves distinct, and misses further points near the edges by about 3 meV.", "Each mass is that of one parabolic band with as many electrons and the same conductivity or Seebeck coefficient.", "The values without an axis are for grains of all orientations side by side.", "While one sign of carrier conducts, the coefficient depends on how the relaxation time changes with energy, and not on its length. The second set of values has scattering in proportion to the density of states, which in doped crystals missed measurements by more, nearly always falling short, and sometimes had the wrong sign.", "The highest power factor is sought among the dopings of 10¹⁷ to 10²¹ per cm³ that give the coefficient the carriers' own sign, and leave the Fermi level within 0.5 eV of the gap.", "Doping only moves the Fermi level in the static crystal's bands, which is crude at 10²¹ per cm³. Phonon drag and polarons are left out, and whether the crystal can be so doped or so heated isn't calculated.", "The remaining notes are on the crystal's structure and ground state.", "Without spin–orbit coupling, a narrow gap in r²SCAN+rVV10 of a compound of Sb, Te, Hg or Tl can be too wide as well as too narrow."], "caution": "Some of these results are doubtful; see the notes after them.", "values": {"net_doping_per_cm3": [1e+18, 1e+19, 1e+20, 1e+21], "seebeck_coefficient_microvolt_per_K": {"300 K": [-221, -76, -22, null], "600 K": [-311, -138, -44, null], "900 K": [-368, -185, -65, null]}, "seebeck_coefficient_with_scattering_by_density_of_states_microvolt_per_K": {"300 K": [-170, -42, -5, null], "600 K": [-253, -87, -10, null], "900 K": [-305, -125, -18, null]}, "seebeck_coefficient_by_axis_microvolt_per_K": {"a": {"300 K": [-220, -75, -22, null], "600 K": [-311, -137, -43, null], "900 K": [-368, -185, -65, null]}, "c": {"300 K": [-221, -76, -22, null], "600 K": [-312, -138, -44, null], "900 K": [-369, -186, -65, null]}}, "conductivity_over_relaxation_time_1e18_per_ohm_m_s": {"300 K": [0.23, 2.0, 13, null], "600 K": [0.21, 1.9, 13, null], "900 K": [0.19, 1.8, 13, null]}, "conductivity_over_relaxation_time_by_axis_1e18_per_ohm_m_s": {"a": {"300 K": [0.23, 2.1, 14, null], "600 K": [0.21, 1.9, 13, null], "900 K": [0.19, 1.8, 13, null]}, "c": {"300 K": [0.22, 2.0, 13, null], "600 K": [0.2, 1.9, 13, null], "900 K": [0.19, 1.8, 13, null]}}, "undoped_seebeck_coefficient_microvolt_per_K": {"900 K": -495}, "undoped_seebeck_coefficient_with_scattering_by_density_of_states_microvolt_per_K": {"900 K": -630}, "undoped_seebeck_coefficient_by_axis_microvolt_per_K": {"a": {"900 K": -469}, "c": {"900 K": -553}}, "undoped_conductivity_over_relaxation_time_1e18_per_ohm_m_s": {"900 K": 0.0046}, "undoped_conductivity_over_relaxation_time_by_axis_1e18_per_ohm_m_s": {"a": {"900 K": 0.0048}, "c": {"900 K": 0.0044}}, "undoped_carriers_of_each_sign_per_cm3": {"900 K": 2.1e+16}, "fermi_level_above_the_conduction_band_bottom_eV": {"300 K": [0.01, 0.13, 0.49, null], "600 K": [-0.05, 0.11, 0.49, null], "900 K": [-0.13, 0.08, 0.47, null]}, "conductivity_mass_in_electron_masses": {"300 K": [0.12, 0.14, 0.21, null], "600 K": [0.14, 0.15, 0.21, null], "900 K": [0.15, 0.16, 0.22, null]}, "seebeck_mass_in_electron_masses": {"300 K": [0.11, 0.12, 0.16, null], "600 K": [0.12, 0.13, 0.16, null], "900 K": [0.13, 0.13, 0.16, null]}, "highest_power_factor_over_relaxation_time_1e10_W_per_m_K2_s": {"300 K": 1.3, "600 K": 3.6, "900 K": 6.6}, "doping_at_that_power_factor_per_cm3": {"300 K": 3e+18, "600 K": 1e+19, "900 K": 2e+19}, "seebeck_coefficient_at_that_power_factor_microvolt_per_K": {"300 K": -135, "600 K": -135, "900 K": -134}, "gap_of_these_bands_eV": 1.17}, "structure": {"cell": {"a": 4.159, "c": 6.765}, "sites": [["Hg", "1a", 0, 0, 0], ["Cd", "1b", "1/3", "2/3", 0.497], ["S", "1a", 0, 0, 0.378], ["S", "1b", "1/3", "2/3", 0.8727]], "relaxed_in": "r²SCAN+rVV10", "starting_structure": "a calculated one, made by putting other elements into a structure from the Materials Project or the Crystallography Open Database and relaxing it with the learned potential PET-OMat"}, "ground_state": {"method": "r²SCAN+rVV10", "program": "dft", "energy_above_hull_meV_per_atom": 25, "magnetic_order": "none"}, "notes_on_the_results": {"notes": ["The bands are r²SCAN's, corrected by a fit to HSE06's own levels at 50 k-points. Near the edges the fit misses a point that is left out of it by about 4 meV, on average.", "The bands have a gap of 1.17 eV, against a gap of 0.57 eV in r²SCAN with spin–orbit coupling.", "Within 0.3 eV of their bottom, the conduction bands have minima at Γ (one valley).", "The undoped values hang on the gap, and the coefficient above all on the assumption that electrons and holes have the same relaxation time. At 900 K they hold only for a perfect crystal, since a real one's defects can outnumber so few carriers. At 300 and 600 K the gap is too wide for the sums to give them.", "A null Seebeck coefficient at one doping is where the Fermi level would lie over 0.5 eV beyond the gap, which wasn't calculated."]}, "run_times": {"this_property": ["r²SCAN single point, 2 runs (4 atoms): 4 s (144 k-points) and 8 s (450 k-points) on 4 vCPUs (Intel Xeon 6975P-C).", "r²SCAN single point with band energies, 2 runs (4 atoms, 288 k-points): 8 s (bands at 4 k-points) and 15 s (bands at 173 k-points) on 4 vCPUs (Intel Xeon).", "r²SCAN+SOC single point with band energies, 7 runs (4 atoms, 240 k-points): from 10 s (bands at 6 k-points) to 46 s (bands at 56 k-points) on 4 vCPUs (Intel Xeon), summing to 2.4 min.", "Gaussian-process model of a hybrid's correction to the bands, 3 runs: 1 s each on 4 vCPUs (Intel Xeon), summing to 3 s.", "HSE06+SOC single point with band energies, 2 runs (4 atoms, 75 k-points, light settings): 47 s (bands at 12 k-points) and 99 s (bands at 26 k-points) on 16 vCPUs.", "BoltzTraP2, band interpolation and Boltzmann transport (4 atoms, 12 bands, 96 irreducible k-points): 30 s on 4 vCPUs (Intel Xeon).", "BoltzTraP2, band interpolation and search for valleys (4 atoms, 12 bands, 96 irreducible k-points): 26 s on 4 vCPUs (Intel Xeon).", "Together these used 55 vCPU-minutes."]}}